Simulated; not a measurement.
{"formula": "InIrO4", "space_group": "P2_1/c", "property": "surface energy and work function", "of": {"face": "(1 1 -1)", "termination": "O, with O at 0.15 Å and O at 1.20 Å beneath it as cut"}, "method": {"name": "r²SCAN on a slab", "program": "dft", "known_error": "In our r²SCAN tests on four faces of Fe and Ni, work functions were 0.25 to 1.0 eV too low, and Fe's mean surface energy matched measurement; other magnets' are untested."}, "notes": ["Those differ slightly, which adds to the error of any difference between the runs, and can by itself fail a check.", "The slab was started in the crystal's magnetic order, and no other was tried at the face.", "The surface stress is rough: in our test on one face of a metal, it went from 0.8 to 1.9 N/m with the mesh and the thickness.", "The moments are sizes, for each element's outermost atoms, however deep those lie. Each is within a sphere whose radius is about 0.4 of its atom's shortest bond, so a change in that bond at the face changes the value by that alone.", "The cut breaks 4.6 In–O (2.11 Å) and 4.6 Ir–O (1.94 Å) bonds per nm², for the two new faces together.", "The slab is bare and stoichiometric. A learned potential (PET-OMat) chose its cut and starting positions, from which r²SCAN relaxed it. A reconstruction may have been missed, and no other thickness was tried.", "The values leave out spin–orbit coupling.", "The remaining notes are on the crystal's structure and ground state.", "Without a U, r²SCAN can turn an insulating oxide or halide with moments into a metal.", "The magnetic orders were compared without spin–orbit coupling, which is strong on Ir, and can change which is lowest.", "r²SCAN can give a metal moments that are too large, or that the real one lacks, and can choose the wrong order."], "caution": "The crystal's structure or ground state is in some doubt; see the notes after the results.", "values": {"surface_energy_J_per_m2": 1.1, "work_function_eV": 5.96, "tensile_surface_stress_averaged_over_directions_N_per_m": 1.8, "outer_atoms_move_out_from_slab_middle_A": {"O": 0.02}, "moment_within_spheres_of_topmost_atoms_μB": {"Ir": {"least": 0.45, "greatest": 0.83}}, "their_moment_within_spheres_in_the_crystal_μB": {"Ir": 0.58}}, "structure": {"cell": {"a": 5.741, "b": 4.683, "c": 5.545, "beta": 108.92}, "sites": [["In", "2a", 0, 0, 0], ["Ir", "2d", 0.5, 0, 0.5], ["O", "4e", 0.1693, 0.1601, 0.3713], ["O", "4e", 0.3709, 0.7104, 0.6739]], "relaxed_in": "r²SCAN", "starting_structure": "a calculated one from the Open Quantum Materials Database", "slab": {"atoms": 96, "thickness_A": 13.1, "surface_cell": {"a": 7.26, "b": 11.97, "gamma": 97.8}}}, "ground_state": {"method": "r²SCAN", "program": "dft", "energy_above_hull_meV_per_atom": 24, "magnetic_order": "antiferromagnetic"}, "notes_on_the_results": {"notes": ["The remaining notes are on the crystal's structure and ground state.", "By the formula's charges, its Ir has four 5d electrons, and in an octahedron spin–orbit coupling usually leaves such an ion with no moment (J = 0). So the real crystal may well have no moments on Ir, and no order of them. In our tests K₂OsBr₆ and Ba₂YIrO₆ kept their moments even with the coupling, though both are really non-magnetic (Warzanowski et al., doi:10.1103/PhysRevB.108.125120, 2023; and Hammerath et al., arXiv:1707.06027, 2017)."]}, "run_times": {"this_property": ["The learned potential PET-OMat, first guess at the structure, which DFT may not use (24 atoms): 13 s on 4 vCPUs (AMD EPYC).", "The learned potential PET-OMat, screening and relaxations of candidate slabs, 4 runs: from 72 s (at most 96 atoms, 1 face) to 6.9 min (at most 96 atoms, 11 faces) on 16 vCPUs, summing to 14 min.", "r²SCAN relaxation in a fixed cell, 2 runs (spin-polarised, cell with vacuum): 6.2 min (48 atoms, 28 k-points, 8 steps) and 6.4 min (96 atoms, 20 k-points, 7 steps) on 16 vCPUs (AMD EPYC).", "r²SCAN relaxation in a fixed cell (48 atoms, 32 k-points, spin-polarised, cell with vacuum, 8 steps): 9 s on one H100 GPU.", "r²SCAN single point, 4 runs (spin-polarised): from 5 s (24 atoms, 780 k-points) to 10 s (96 atoms, 40 k-points, cell with vacuum) on one H100 GPU, summing to 28 s.", "r²SCAN single point, 2 runs (spin-polarised): 67 s (24 atoms, 720 k-points) and 80 s (48 atoms, 360 k-points) on 16 vCPUs (AMD EPYC).", "r²SCAN relaxation in a fixed cell, 2 runs (24 atoms, 56 k-points, spin-polarised, cell with vacuum): 13 min (4 steps) and 14 min (5 steps) on 16 vCPUs (AMD EPYC).", "r²SCAN single point (24 atoms, 120 k-points, spin-polarised, cell with vacuum): 14 min on 16 vCPUs (AMD EPYC).", "r²SCAN single point (48 atoms, 60 k-points, spin-polarised, cell with vacuum): 41 s on one H100 GPU.", "r²SCAN single point with band energies (48 atoms, 60 k-points, bands at 18 k-points, spin-polarised, cell with vacuum): 3.0 min on 16 vCPUs (AMD EPYC).", "Together these used 19 vCPU-hours and 77 s of an H100.", "These runs were for 4 cuts of its faces together."]}}